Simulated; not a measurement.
{"material": "amorphous Sb₁₇Te₅₁Se₃₂", "family": "selector and phase-change alloys", "design": {"base": "Te", "second": "Sb", "second_percent": 17, "third": "Se", "third_percent": 32, "fourth": null, "fourth_percent": 0}, "nominal_atomic_percent": {"Sb": 17.0, "Se": 32.0, "Te": 51.0}, "method": "One cell of this glass. A learned potential (a NEP) made a melt of about 100 atoms at 1400 K. The DFT code then cooled it on r²SCAN+rVV10's own forces, from 1200 to 300 K at 14 K/ps under 0.3 GPa, at Γ, with large-core PAW datasets, a cutoff of 300 eV, a smearing of 0.15 eV, steps of 10 fs and a loose convergence of the electrons. It then relaxed the atoms and the volume at 0 K, with its usual datasets. One cell's values scatter about the glass's. The load was chosen to bring six trial glasses near their measured densities when a learned potential cooled them. So fast a quench leaves more disorder than a real glass has, and the composition may really crystallise or unmix. The DFT code calculated the cells in r²SCAN+rVV10 at Γ, without spin. A cell counts as relaxed if no force is over 0.15 eV/Å. A learned potential proposes how the ions follow a strain or a field, and directions in which it slides are pinned. That can leave one cell's modulus a fifth too high. The moduli are Voigt's averages, an upper bound. Neighbours are counted within 0.4 Å of the sum of their covalent radii but not across four-membered rings, and their means are over the atoms. The mean bond length averages each kind of bond's median. The formation energy is from the elements' crystals, in the same build and at the same cutoff but on their own k-meshes, with no correction. The electrons' responses are plain r²SCAN's. ε∞ and the Born charges are by perturbation theory, on a shifted 2×2×2 mesh. The spectrum is the DFT code's, of independent electrons on a 2×2×2 mesh, with the empty bands raised by HSE06's shift. Tauc's line is fitted where α is 100,000 to 400,000 per cm. The index is at 1550 nm, from that spectrum alone. The index leaves out the defects' absorption, below the Tauc gap or under 0.25 eV in r²SCAN. From that cut up to the foot of the range of Tauc's fit, or to 0.2 eV above the cut if that is higher, ε₂ is capped by a curve of Tauc's form, (1 − cut/E)², which is scaled to meet the spectrum there, so that ε₂ falls to zero with no step. That shape is a choice. The cut, and the share of ε₂ that the cap keeps, are the whole glass's. A nearly gapless cell's index can be a fifth from the others'. In plain r²SCAN this cell's gap is 0.84 eV at Γ, but 0.72 eV on the spectrum's mesh, so a gap at Γ overstates its band gap.", "check_against_measurements": "None of these values has been checked against measurements.", "atoms_in_the_cell": {"Sb": 18, "Se": 33, "Te": 53}, "density_g_per_cm3": 5.476, "youngs_modulus_gpa": null, "mean_coordination": 2.288, "mean_bond_length_angstrom": 2.715, "formation_energy_ev_per_atom": -0.001, "static_dielectric_constant": 33.221, "refractive_index": 3.938, "tauc_gap_ev": 0.928, "bulk_modulus_gpa": null, "shear_modulus_gpa": null, "electronic_dielectric_constant": 14.417, "hse06_gap_between_levels_at_gamma_ev": 1.181, "failures": [], "structure_relaxed_by_dft": {"cubic_cell_side_angstrom": 15.191, "positions_angstrom": {"Sb": [[13.319, 14.576, 2.621], [8.637, 7.033, 1.798], [4.694, 9.821, 13.995], [12.399, 3.518, 5.975], [7.181, 12.018, 7.028], [13.103, 3.394, 2.518], [9.28, 3.14, 1.638], [14.737, 5.235, 10.412], [14.602, 3.036, 13.812], [13.068, 9.373, 9.332], [7.786, 0.463, 5.453], [2.363, 7.089, 0.398], [5.275, 0.513, 2.644], [12.147, 7.502, 15.169], [6.136, 4.919, 8.974], [7.209, 4.356, 4.935], [1.06, 12.235, 6.774], [12.708, 1.93, 9.245]], "Se": [[14.37, 2.971, 7.536], [7.319, 4.801, 1.422], [3.162, 0.211, 14.502], [0.022, 2.63, 10.907], [5.279, 11.226, 8.566], [9.432, 3.166, 4.237], [5.592, 1.998, 4.886], [10.754, 1.742, 7.539], [14.173, 7.669, 7.525], [14.162, 8.151, 11.249], [8.817, 0.44, 11.993], [7.052, 14.551, 7.722], [2.035, 0.028, 9.843], [5.231, 6.308, 11.892], [14.483, 1.466, 3.762], [8.448, 7.055, 4.444], [0.081, 14.666, 6.676], [3.479, 14.691, 8.083], [2.921, 11.888, 12.258], [14.583, 4.593, 0.845], [6.787, 12.301, 11.271], [2.07, 9.083, 13.966], [10.62, 8.072, 9.606], [7.82, 3.621, 7.345], [1.772, 8.517, 2.509], [11.03, 5.941, 1.766], [7.451, 3.982, 12.995], [14.483, 5.508, 12.989], [11.429, 9.811, 0.98], [6.568, 13.823, 3.986], [10.775, 14.873, 2.956], [13.075, 0.938, 0.55], [4.103, 3.593, 1.039]], "Te": [[3.489, 4.591, 6.24], [10.883, 0.618, 14.189], [14.449, 12.708, 14.827], [7.54, 10.09, 3.504], [8.353, 12.804, 13.241], [3.862, 11.097, 5.016], [4.726, 6.85, 4.731], [13.944, 9.033, 4.551], [4.807, 9.417, 2.958], [12.827, 13.608, 8.786], [5.033, 13.583, 0.216], [13.879, 9.738, 1.792], [11.022, 7.906, 4.618], [3.28, 3.26, 13.692], [13.796, 11.671, 5.478], [10.606, 14.021, 5.422], [5.659, 1.591, 10.181], [8.38, 4.423, 10.707], [12.435, 14.194, 11.583], [5.21, 7.426, 0.282], [14.933, 14.462, 12.769], [1.476, 0.534, 1.166], [1.495, 8.323, 7.654], [9.225, 11.501, 8.988], [4.598, 13.637, 11.356], [11.737, 3.105, 13.274], [5.364, 8.79, 11.397], [7.262, 7.401, 8.104], [2.858, 2.405, 10.545], [10.115, 14.197, 8.626], [7.647, 12.114, 1.603], [2.312, 0.574, 6.04], [2.723, 5.717, 12.426], [10.321, 9.637, 6.823], [2.534, 13.081, 3.428], [2.458, 10.175, 10.339], [6.654, 1.462, 12.802], [10.45, 11.279, 4.526], [2.225, 2.885, 2.575], [7.983, 10.321, 14.592], [1.965, 6.403, 4.114], [9.916, 6.742, 13.541], [9.75, 8.928, 11.887], [11.901, 4.663, 10.009], [11.35, 5.719, 7.473], [5.167, 8.949, 7.157], [2.618, 5.974, 8.486], [11.798, 11.361, 12.244], [14.171, 5.262, 4.395], [0.286, 11.7, 9.464], [14.328, 10.454, 13.052], [2.94, 11.97, 0.974], [7.61, 0.923, 1.002]]}}, "notes_on_the_results": {"why_null": "Values of youngs_modulus_gpa, bulk_modulus_gpa and shear_modulus_gpa that aren't known to be sound are left out."}, "run_times": ["melt and quench on a learned NEP in LAMMPS, and an anneal on PET-MAD-S 1.6, of which only 4 hot melts are used here, 6 runs (96 to 104 atoms): 955 to 1,122 s each on 4 vCPUs (AMD EPYC).", "r²SCAN+rVV10 dynamics in the DFT code, for one of a quench's four stages, 16 runs (96 to 104 atoms): 160 to 232 s each on one H100.", "r²SCAN+rVV10 relaxation, 4 runs (96 to 104 atoms): 396 to 743 s each on 8 vCPUs (Intel Xeon).", "r²SCAN optical spectrum and HSE06 levels in the DFT code, 4 runs (96 to 104 atoms): 130 to 344 s each on 16 vCPUs (AMD EPYC).", "r²SCAN+rVV10 elastic constants in the DFT code, with the ions' moves proposed by the learned potential PET-MAD-S 1.6, 4 runs (96 to 104 atoms): 306 to 901 s each on 16 vCPUs (AMD EPYC, Intel Xeon).", "r²SCAN response to a field in the DFT code, 3 runs (96 to 104 atoms): 25 to 32 s each on one H100.", "r²SCAN+rVV10 force constants in the DFT code, along moves proposed by the learned potential PET-MAD-S 1.6, 3 runs (96 to 104 atoms): 157 to 276 s each on 16 vCPUs (AMD EPYC, Intel Xeon)."]}